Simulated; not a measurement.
{"formula": "Nb3Sn", "space_group": "Pm-3n", "property": "the elastic constants, and the bulk, shear and Young's moduli", "method": {"name": "small strains, starting from the crystal as relaxed in PBEsol", "program": "our DFT code", "run_in": "PBEsol", "as_run": ["Our DFT code strained the relaxed crystal, in PBEsol."], "in_general": "The cell is strained slightly along each independent direction, its atoms are relaxed, and the elastic constants are read from the stresses, in the ground state's own method and magnetic order. The moduli are Hill's means for a dense polycrystal at 0 K. They say how a perfect crystal gives at first, and nothing of when it yields or breaks. Our DFT code, VASP or ABINIT gives the forces and stresses, and our own scripts fit the constants to them. Outside our DFT code they also relax the atoms, and they correct VASP's stress for its cutoff."}, "notes": ["Our DFT code strained the relaxed crystal, in PBEsol."], "structure": {"cell": {"a": 5.259}, "sites": [["Nb", "6c", 0.25, 0, 0.5], ["Sn", "2a", 0, 0, 0]], "relaxed_in": "PBEsol", "starting_structure": "a measured one from the Crystallography Open Database"}, "values": {"bulk_modulus_in_GPa": 178, "shear_modulus_in_GPa": 36, "Young's_modulus_in_GPa": 102}, "notes_on_the_results": {"notes": ["Elastic constants in GPa (atoms relaxed under strains of about 2%): C₁₁ = 232, C₁₂ = 151, C₄₄ = 33.8.", "A polycrystal, by Hill's mean: bulk modulus 178 GPa, shear modulus 36.4 GPa, Young's modulus 102 GPa, Poisson's ratio 0.40."]}, "run_times": {"this_calculation": ["Our DFT code, PBEsol relaxation in a fixed cell for the elastic constants, 2 runs (8 atoms, 13×13×13 k-mesh): 32 s (5 steps) and 70 s (6 steps) on 16 vCPUs."]}}